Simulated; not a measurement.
{"formula": "KYSe2", "space_group": "R-3m", "property": "spin–orbit splittings at the band edges", "method": {"name": "r²SCAN with spin–orbit coupling", "program": "dft", "known_error": "In our tests on 11 semiconductors with no atom heavier than tellurium, r²SCAN's split-off energies were typically 5% under the measured ones (in Carrier and Wei, arXiv:cond-mat/0403409), while its gaps are usually too narrow, and its spin splittings have had only one test against measurement (Sakano et al., arXiv:1205.3005)."}, "notes": ["The bands, and so the gap, were made self-consistent with spin–orbit coupling, with no atom moved.", "The crystal has an inversion, which with time reversal keeps every level twofold, so no band's spins are split.", "Coordinates of k are in the reciprocal axes of the conventional cell.", "The remaining notes are on the crystal's structure and ground state.", "The gap in r²SCAN+rVV10 is typically 20 to 30% too narrow, by our tests."], "caution": "Some of these results are doubtful; see the notes after them.", "values": {"r²SCAN_gap_without_the_coupling_eV": 2.32, "r²SCAN_gap_with_the_coupling_eV": 2.18, "valence_top_at": "Γ", "conduction_bottom_at": "zone-boundary point k = (0, 0.5, 1)", "valence_spin_splitting_meV": 0, "valence_spin_splitting_coefficient_α_eV_Å": 0, "conduction_spin_splitting_meV": 0, "conduction_spin_splitting_coefficient_α_eV_Å": 0}, "structure": {"cell": {"a": 4.178, "c": 22.655}, "sites": [["K", "3a", 0, 0, 0], ["Y", "3b", 0, 0, 0.5], ["Se", "6c", 0, 0, 0.236]], "relaxed_in": "r²SCAN+rVV10", "starting_structure": "a calculated one, made by putting other elements into a structure from the Materials Project or the Crystallography Open Database and relaxing it with the learned potential PET-OMat"}, "ground_state": {"method": "r²SCAN+rVV10", "program": "dft", "energy_above_hull_meV_per_atom": 0, "magnetic_order": "none"}, "notes_on_the_results": {"notes": ["Without the coupling, the valence edge at Γ has three levels within 316 meV. With it, the second pair of levels there lies 162 meV lower than the first, and the third 575 meV lower. The closest fit to one threefold level has a split-off energy of 403 meV. That doesn't count as a value, since levels so far apart may be unrelated, and fit by chance.", "Without the coupling, the conduction edge isn't a threefold level that lies clear of the other bands, so it gets no split-off energy."]}, "run_times": {"this_property": ["r²SCAN single point, 2 runs (4 atoms): 3 s (100 k-points) and 7 s (392 k-points) on 4 vCPUs (Intel Xeon).", "r²SCAN single point with band energies, 2 runs (4 atoms, 100 k-points): 6 s (bands at 68 k-points) and 6 s (bands at 8 k-points) on 4 vCPUs (Intel Xeon).", "r²SCAN+SOC single point with band energies (4 atoms, 100 k-points, with a search for the band edges over many further k-points): 9 s on 16 vCPUs (Intel Xeon).", "Together these used 3.9 vCPU-minutes."]}}